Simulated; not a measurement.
{"formula": "C9H6FNO3S", "space_group": "P-1", "property": "band gap", "method": {"name": "HSE06, without phonons or spin–orbit coupling, but for the values that name the coupling", "program": "dft", "known_error": ""}, "notes": ["Coordinates of k are in the reciprocal axes of the conventional cell."], "values": {"band_gap_eV": 4.0, "gap_type": "direct", "valence_top_at": "zone-boundary point k = (0.5, 0.5, 0.5)", "conduction_bottom_at": "zone-boundary point k = (0.5, 0.5, 0.5)", "least_direct_gap_eV": 4.0, "band_gap_with_spin_orbit_eV": 4.0}, "structure": {"cell": {"a": 5.508, "b": 7.437, "c": 11.375, "alpha": 72, "beta": 76.8, "gamma": 86.61}, "sites": [["C", "2i", 0.0536, 0.2794, 0.2341], ["C", "2i", 0.0668, 0.2384, 0.4675], ["C", "2i", 0.1006, 0.1673, 0.685], ["C", "2i", 0.1348, 0.7578, 0.2848], ["C", "2i", 0.1704, 0.6884, 0.5017], ["C", "2i", 0.1736, 0.2361, 0.3381], ["C", "2i", 0.2011, 0.1654, 0.5621], ["C", "2i", 0.2351, 0.2482, 0.1406], ["C", "2i", 0.2695, 0.686, 0.3785], ["H", "2i", 0.1368, 0.6806, 0.7685], ["H", "2i", 0.2145, 0.7571, 0.1887], ["H", "2i", 0.2054, 0.1071, 0.7577], ["H", "2i", 0.2772, 0.6327, 0.574], ["H", "2i", 0.3827, 0.1046, 0.54], ["H", "2i", 0.4529, 0.6281, 0.355], ["O", "2i", 0.2588, 0.0709, 0.9729], ["O", "2i", 0.3871, 0.4082, 0.8957], ["O", "2i", 0.4476, 0.1922, 0.1787], ["N", "2i", 0.4073, 0.1863, 0.3052], ["S", "2i", 0.2373, 0.2553, 0.9856], ["F", "2i", 0.0416, 0.6843, 0.0112]], "relaxed_in": "r²SCAN+rVV10", "starting_structure": "a measured one from the Crystallography Open Database"}, "ground_state": {"method": "r²SCAN+rVV10", "program": "dft", "energy_above_hull_meV_per_atom": 385, "band_gap_eV": 3.27, "magnetic_order": "none"}, "notes_on_the_results": {"notes": ["Spin–orbit coupling doesn't change the gap in r²SCAN on this structure, and so is taken not to change HSE06's.", "The remaining notes are on the crystal's structure and ground state.", "Its volume ends 11% smaller and its cell's b ends 7% shorter than in the measured structure from which it began. The calculation leaves out thermal and zero-point expansion."]}, "run_times": {"this_property": ["HSE06 single point with band energies (42 atoms, 18 k-points, bands at 7 k-points): 23 s on 16 vCPUs (AMD EPYC).", "r²SCAN single point, 2 runs (42 atoms): 6 s (24 k-points) and 13 s (105 k-points) on 16 vCPUs (AMD EPYC).", "r²SCAN single point with band energies, 2 runs (42 atoms, 24 k-points): 7 s (bands at 24 k-points) and 35 s (bands at 126 k-points) on 16 vCPUs.", "r²SCAN+SOC single point with band energies (42 atoms, 24 k-points, with a search for the band edges over many further k-points): 16 s on 16 vCPUs (AMD EPYC).", "Together these used 27 vCPU-minutes.", "Of these, the runs added for a study of the band edges with spin–orbit coupling (methods run: r²SCAN, r²SCAN+SOC) used 21 vCPU-minutes.", "A calculation may also rest on runs that weren't added for it."]}}